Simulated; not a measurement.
{"formula": "La2Pd2Se", "space_group": "R-3m", "property": "optical response and colour of a metal", "method": {"name": "r²SCAN+rVV10", "program": "dft", "known_error": "In our tests on 21 metals, its reflectance near 633 nm missed the measured one by 4 percentage points in the median, but by 19 to 28 in copper, TiN and AuAl₂, and in an earlier test by 38 in VN."}, "notes": ["The spectrum is that of independent particles, without local fields or spin–orbit coupling. The free electrons' damping isn't calculated, but taken as 0.1 eV. The transitions between bands are smeared by 0.1 eV, and their lifetimes, which would smooth peaks and dips, are left out.", "A reflectance is a flat surface's at normal incidence, and the colour is that of its mirror reflection in daylight. They and ε are means over polarisations. The film is free-standing and has that mean ε, and the sunlight is AM1.5G. The sphere is far smaller than the wavelength, and a value for a range is a mean over photon energy. The dip is the lowest clear local minimum from 390 to 750 nm, and its place is only rough.", "r²SCAN+rVV10 misplaces the f levels of La, so the transitions from or to them are unreliable."], "caution": "Some of these results are doubtful; see the notes after them.", "values": {"unscreened_plasma_energy_of_free_electrons_eV": null, "polarisation_of_plasmon_and_onset": "none, as they are those of the mean ε", "lowest_plasmon_eV": null, "interband_onset_eV": null, "reflectance_percent": {"450 nm": 37, "550 nm": 37, "633 nm": 40, "650 nm": 42}, "permittivity_at_633_nm": {"ε1": 3.3, "ε2": 11}, "dip_in_reflectance": {"wavelength_nm": 500, "reflectance_percent": 35}, "interband_ε2": {"0.5 eV": 14, "0.75 eV": 20, "1 eV": 21, "1.25 eV": 17, "1.5 eV": 22, "2 eV": 11, "3 eV": 14, "5 eV": 7.5}, "colour_CIELAB": {"L*": 68, "a*": 5, "b*": -1, "C*": 5}, "sunlight_absorbed_by_an_opaque_piece_percent": 56, "daylight_through_a_10_nm_film_percent": 41, "width_of_hyperbolic_range_eV": 0.0, "absorption_of_a_small_sphere_in_water_um2_per_um3": {"400 to 700 nm": 13, "700 to 1350 nm": 5.2}, "mean_interband_ε2_from_800_to_2500_nm": 19}, "structure": {"cell": {"a": 4.331, "c": 23.76}, "sites": [["La", "6c", 0, 0, 0.4157], ["Pd", "6c", 0, 0, 0.1854], ["Se", "3a", 0, 0, 0]], "relaxed_in": "r²SCAN+rVV10", "starting_structure": "a calculated one from the Alexandria database"}, "ground_state": {"method": "r²SCAN+rVV10", "program": "dft", "energy_above_hull_meV_per_atom": 77, "magnetic_order": "none"}, "notes_on_the_results": {"notes": ["In this method it is a semimetal, whose few free carriers depend on how the Fermi level is smeared. Their plasma energy comes out about 0.8 eV (0.7 across c and 0.9 along c), which is too rough to count as a value, and the plasmon gets none either.", "Up to 8 eV, the mean ε₂ of the transitions between bands has local peaks of 22 at 0.9 eV, 22 at 1.5 eV and 15 at 3.0 eV. It is already over 1 at 0.3 eV, the lowest energy that is looked at, so no onset is given.", "At 633 nm, by axis, ε is 1.3 + 14i across c and 7.4 + 5.5i along c. Depending on the polarisation, it reflects 47% across c and 28% along c, a contrast of 19 points.", "The absorption of a small sphere of it in water has no strong, clear peak between 0.5 and 5 eV, but rises to 59 μm² per μm³ by 5 eV. The sphere's plasmon needs ε₁ near −3.5 and a small ε₂.", "From 5.76 eV to 6.31 eV, ε₁ is negative for one polarisation and positive for another, and that is the widest of several such stretches. But to count as hyperbolic it has to be larger in size than ε₂ in both, and no such range is 0.05 eV wide. Within that stretch it comes nearest at 6.20 eV, where ε is −1.2 + 6.2i across c and 0.31 + 6.5i along c."]}, "run_times": {"this_property": ["r²SCAN+rVV10 single point with independent-particle optics (5 atoms, 500 k-points, 108 bands, k·p interpolation between the k-points): 78 s on 4 vCPUs (Intel Xeon)."]}}